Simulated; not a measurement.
{"title": "On β-ZrF₄(100), CH₃COCl hands one Cl to one Zr atom, and leaves with one of the surface's halogen atoms", "sort": "barrier of a ligand exchange", "process": "A model of a step in thermal atomic layer etching. Materials and reagents are varied systematically, so this pair needn't be a known or workable etch.", "equation": "F* + CH₃COCl → Cl* + CH₃COF", "notation": "A star marks what is bound to the surface. Each gas is the one written molecule, though some would condense or form dimers, as those of Al and Ga do strongly.", "surface": "β-ZrF₄(100). The reacting atom is one of the top Zr atoms, chosen for its low coordination. It starts with 6 F as neighbours, of which 1 F is terminal. Only paths that hand the ligand to that atom were searched.", "series": [{"series": "On fluorides and fluorinated surfaces, CH₃COCl hands one Cl to a metal atom, and leaves with one of the surface's halogen atoms", "what_changes": "the surface", "here": "β-ZrF₄(100)"}, {"series": "On β-ZrF₄(100), a reagent hands one Cl to one Zr atom, and leaves with one of the surface's halogen atoms", "what_changes": "the reagent", "here": "CH₃COCl"}], "method": {"slab": "The slab was cut from the crystal, at r²SCAN+rVV10's lattice, as a stoichiometric and nonpolar one whose ending the learned potential PET-MAD chose. Both its sides were relaxed in r²SCAN+rVV10 before its lowest atoms were held. For this record DFT relaxed all but the 54 held atoms of the slab's 160 (Zr₃₂F₁₂₈), in a periodic cell of 12.59 by 12.59 Å at 75° (1.54 nm²) that is 30 Å high.", "dft": "Plane-wave PAW DFT, with a cutoff of 570 eV (around which the plane waves fade out), the Γ point alone, Gaussian smearing of 0.02 eV and a dipole correction. Each gas is one molecule in a box, at the same cutoff. Structures were converged on r²SCAN+rVV10's own forces, to 0.03 eV/Å unless a doubt says otherwise, by our optimiser, in which a learned potential only chooses the next point. Each energy is then a single point with a search for lower electronic states, magnetic ones included. The values in HSE06-D3(BJ), rev-vdW-DF2, RPBE and ωB97M-V are such single points on r²SCAN+rVV10's structures, and not those methods' own minima or saddles. RPBE has no dispersion term, so can put a state that dispersion binds, as it does a large adsorbed molecule, far too high.", "search": "Paths were searched with the potential PET-MAD (PET-MAD-S 1.6, learned from r²SCAN without spin), with D3(BJ) added. From 15 choices of reacting atoms it relaxed 224 poses with the bonds half made, tried to climb from 41 of them to saddles, and drove the bonds from 20 other starts, and found 50 paths, repeats included. The choices were of these sorts: C goes to a terminal F of the same Zr atom; C goes to a terminal F that isn't bonded to that Zr atom; C goes to a bridging F of the same Zr atom; C goes to a bridging F that isn't bonded to that Zr atom. 5 of the lowest paths were then tried in DFT. The record gives one that runs downhill from the gas if there is one, and otherwise the lowest, preferring those without side reactions. Each saddle has a negative curvature in DFT, and was followed down on both sides. A lower path, or another reaction altogether, may exist. Any barrier between the gas and the path's start wasn't searched for in DFT. Where a path's products lie above its saddle, it was ranked mostly by their energy in the potential. The potential also searched for deeper bound states, from about 30 starts in which the ligand had already passed. In r²SCAN+rVV10, none had a rise to the products over 0.1 eV above the path's largest.", "zero_point_terms": "They are harmonic, from the vibrations of 14 atoms at and around the reacting bonds, with all the others held.", "warnings": "The optimiser's points go through the program's interface for dynamics, which can warn of a trajectory's energy whenever the search jumps to an unrelated structure. A real change of electronic state at a given structure shows against its single point, and is then listed as a doubt."}, "known_errors": ["This sort missed our check against the temperatures at which chlorosilanes begin to exchange Cl for F on fluoride powders, which tests only an order. Over 14 cases, the path's highest point over the free reagent in r²SCAN+rVV10 put 16 of 22 like pairs (73%) in the measured order, where the mark was 75% and chance gives 50%. No other reagent or sort of surface was tested. Si(CH₃)₄, which doesn't react, lay above SiCl₄ on 5 of the 5 fluorides that have both values, where the mark was 5 of 6. No single step's measured barrier was found.", "A search with twice the effort and another seed led DFT to a highest saddle or a product over 0.1 eV lower in 8 of 28 repeated cases (by up to 1.19 eV), and to another sort of outcome in 3. On bare oxides alone, it found a lower one in 4 of 7. A finer k-mesh changed 14 cases' energies by 0.003 eV on average (0.4% of their mean size), and by at most 0.01.", "Molecules and crystals passed our check of the changes between like cases, against measured or tabulated enthalpies, which include the vibrations that these energies lack. r²SCAN+rVV10's mean errors, with their shares of the enthalpies' mean size, were 0.17 eV (5%) for 19 sublimations of halides, 0.10 eV (9%) for 13 gaseous dimers and adducts, 0.31 eV (33%) for 9 gas reactions that each exchange two to four F for Cl (half of it from InF₃ alone) and 0.33 eV (35%) for 4 reactions that form gaseous acetylacetonates. In the first two groups its values mostly lie above the enthalpies. On r²SCAN+rVV10's structures the four shares were 4, 8, 50 and 52% in HSE06-D3(BJ); 11, 10, 39 and 46% in rev-vdW-DF2; 43, 42, 41 and 53% in RPBE; 4, 5, 35 and 24% in ωB97M-V.", "Energies are electronic ones, extrapolated to no smearing, with no zero-point, thermal or entropy terms and no spin–orbit coupling. They hold for this slab and coverage, and the slab's size wasn't varied for this case."], "doubts": ["Some of these results are doubtful; see the notes after them."], "reacting_bonds": {"site_and_mechanism": "C goes to a terminal F of the same Zr atom", "bonds_to_form": ["Cl163–Zr25", "C161–F143"], "bonds_to_break": ["C161–Cl163"], "bonds_free_to_break_or_stay": ["F143–Zr25"]}, "outcome": "Two saddles were found on the path. The step's largest rise is from the adsorbed complex to the products apart. The path goes by way of an ion pair: in intermediate 1, C₂H₃O is held as a cation, with a Bader charge of +0.9.", "values": [{"quantity": "barrier", "definition": "The energy of saddle 2 less that of the adsorbed complex. It's the path's largest rise from a minimum to a later saddle. The path itself starts 0.64 eV above the latter, and no barrier between those two was calculated.", "eV": {"r²SCAN+rVV10": 0.97, "HSE06-D3(BJ)": 0.94, "rev-vdW-DF2": 0.96, "RPBE": 0.74, "ωB97M-V": 1.01}, "agreement": "The slab's 4 methods with dispersion span 0.07 eV, or 7% of r²SCAN+rVV10's value.", "zero_point_term_to_add_eV": {"r²SCAN+rVV10": -0.01}}, {"quantity": "saddle's energy from the gas", "definition": "The energy of saddle 2 less that of the reactants apart. It's negative where the saddle lies below the gas's level.", "eV": {"r²SCAN+rVV10": -0.34, "HSE06-D3(BJ)": -0.24, "rev-vdW-DF2": -0.07, "RPBE": 0.76, "ωB97M-V": -0.34}, "agreement": "The slab's 4 methods with dispersion agree on the sign, and span 0.27 eV, or 79% of r²SCAN+rVV10's value. RPBE, without dispersion, has the opposite sign to r²SCAN+rVV10.", "zero_point_term_to_add_eV": {"r²SCAN+rVV10": 0.05}}, {"quantity": "reverse barrier", "definition": "The energy of saddle 1 less that of intermediate 1. It's the largest such rise on the way back from the path's end. Each method takes its own largest such value, among the sound states that it calculated, so in rev-vdW-DF2 and RPBE it's from the path's end to saddle 2.", "eV": {"r²SCAN+rVV10": 0.09, "HSE06-D3(BJ)": 0.12, "rev-vdW-DF2": 0.09, "RPBE": 0.03, "ωB97M-V": 0.16}, "agreement": "The slab's 4 methods with dispersion span 0.07 eV.", "zero_point_term_to_add_eV": {"r²SCAN+rVV10": 0.0}}, {"quantity": "largest rise", "definition": "Each method's own largest rise from one state to a later one, between the reactants and the products, among the states that it calculated. In r²SCAN+rVV10 it's from the adsorbed complex to the products apart.", "eV": {"r²SCAN+rVV10": 1.4, "HSE06-D3(BJ)": 1.2, "rev-vdW-DF2": 1.2, "RPBE": 0.76, "ωB97M-V": 1.4}, "agreement": "The slab's 4 methods with dispersion span 0.20 eV, or 14% of r²SCAN+rVV10's value.", "zero_point_term_to_add_eV": {"r²SCAN+rVV10": -0.04}}, {"quantity": "adsorption energy", "definition": "The energy of the adsorbed complex less that of the reactants apart. It's negative where the gas binds, before it reacts. Only places near the reacting sites were searched.", "eV": {"r²SCAN+rVV10": -1.31, "HSE06-D3(BJ)": -1.18, "rev-vdW-DF2": -1.03, "RPBE": 0.02, "ωB97M-V": -1.35}, "agreement": "The slab's 4 methods with dispersion agree on the sign, and span 0.32 eV, or 24% of r²SCAN+rVV10's value.", "zero_point_term_to_add_eV": {"r²SCAN+rVV10": 0.06}}, {"quantity": "reaction energy", "definition": "The energy of the products apart less that of the reactants apart. It's negative where the step releases energy. The surface after was relaxed from this path's end, and may not be in its lowest form.", "eV": {"r²SCAN+rVV10": 0.09, "HSE06-D3(BJ)": 0.02, "rev-vdW-DF2": 0.16, "RPBE": 0.27, "ωB97M-V": 0.05}, "agreement": "The slab's 4 methods with dispersion agree on the sign, and span 0.14 eV. RPBE, without dispersion, has the same sign as r²SCAN+rVV10.", "zero_point_term_to_add_eV": {"r²SCAN+rVV10": 0.02}}, {"quantity": "reaction energy before anything leaves", "definition": "The energy of the path's end less that of the reactants apart.", "eV": {"r²SCAN+rVV10": -0.43, "HSE06-D3(BJ)": -0.27, "rev-vdW-DF2": -0.15, "RPBE": 0.72, "ωB97M-V": -0.44}, "agreement": "The slab's 4 methods with dispersion agree on the sign, and span 0.29 eV, or 67% of r²SCAN+rVV10's value. RPBE, without dispersion, has the opposite sign to r²SCAN+rVV10.", "zero_point_term_to_add_eV": {"r²SCAN+rVV10": 0.05}}, {"quantity": "desorption energy of what leaves", "definition": "The energy of the products apart less that of the path's end. It includes the surface's relaxation afterwards, and no barrier to it was searched for.", "eV": {"r²SCAN+rVV10": 0.52, "HSE06-D3(BJ)": 0.28, "rev-vdW-DF2": 0.32, "RPBE": -0.45, "ωB97M-V": 0.48}, "agreement": "The slab's 4 methods with dispersion agree on the sign, and span 0.24 eV, or 46% of r²SCAN+rVV10's value. RPBE, without dispersion, has the opposite sign to r²SCAN+rVV10.", "zero_point_term_to_add_eV": {"r²SCAN+rVV10": -0.03}}], "rate_constants": {"about": "log₁₀ of rates in s⁻¹ over one saddle at one site, by harmonic transition-state theory. Each takes its method's energies, and r²SCAN+rVV10's quantum vibrations of the atoms that the zero-point terms cover, with those under 50 cm⁻¹ raised to that. The spread is that of the methods with dispersion. It isn't the whole error, since tunnelling, other paths, anharmonic motion and the other atoms' entropy are left out. None is given where a barrier is too low for the theory, or from a molecule that the method binds by under 3kT. They haven't been checked against measurements, and aren't rates of growth or etching.", "tables": [{"of": "From the gas over saddle 2. It's for a free site and an ideal gas at 1 Torr, and holds while adsorbed molecules mostly desorb again. None is given where they would mostly fill the site. The products lie above this saddle, so the whole step can be far slower.", "rates": [{"celsius": 150, "log10_per_second": {"r²SCAN+rVV10": null, "HSE06-D3(BJ)": null, "rev-vdW-DF2": 0.2, "RPBE": -9.6, "ωB97M-V": null}}, {"celsius": 250, "log10_per_second": {"r²SCAN+rVV10": 2.9, "HSE06-D3(BJ)": 1.9, "rev-vdW-DF2": 0.2, "RPBE": -7.7, "ωB97M-V": 2.9}, "spread_in_decades": 2.7}, {"celsius": 350, "log10_per_second": {"r²SCAN+rVV10": 2.5, "HSE06-D3(BJ)": 1.7, "rev-vdW-DF2": 0.3, "RPBE": -6.4, "ωB97M-V": 2.5}, "spread_in_decades": 2.2}]}, {"of": "From the adsorbed complex over saddle 2. The molecule can desorb instead, so this doesn't rank gases by how readily they react. The products lie above this saddle, so the whole step can be far slower.", "rates": [{"celsius": 150, "log10_per_second": {"r²SCAN+rVV10": 1.4, "HSE06-D3(BJ)": 1.8, "rev-vdW-DF2": 1.5, "RPBE": null, "ωB97M-V": 1.0}, "spread_in_decades": 0.8}, {"celsius": 250, "log10_per_second": {"r²SCAN+rVV10": 3.7, "HSE06-D3(BJ)": 4.0, "rev-vdW-DF2": 3.8, "RPBE": null, "ωB97M-V": 3.3}, "spread_in_decades": 0.7}, {"celsius": 350, "log10_per_second": {"r²SCAN+rVV10": 5.2, "HSE06-D3(BJ)": 5.4, "rev-vdW-DF2": 5.3, "RPBE": null, "ωB97M-V": 4.9}, "spread_in_decades": 0.5}]}, {"of": "Backwards from intermediate 1 over saddle 1. The molecule can desorb instead, so this doesn't rank gases by how readily they react. In rev-vdW-DF2 another of the path's rises is larger, so there the step can be slower than this.", "rates": [{"celsius": 150, "log10_per_second": {"r²SCAN+rVV10": 11.0, "HSE06-D3(BJ)": 10.7, "rev-vdW-DF2": 11.6, "RPBE": null, "ωB97M-V": 10.2}, "spread_in_decades": 1.4}, {"celsius": 250, "log10_per_second": {"r²SCAN+rVV10": 11.2, "HSE06-D3(BJ)": 11.0, "rev-vdW-DF2": 11.7, "RPBE": null, "ωB97M-V": 10.6}, "spread_in_decades": 1.1}, {"celsius": 350, "log10_per_second": {"r²SCAN+rVV10": 11.4, "HSE06-D3(BJ)": 11.2, "rev-vdW-DF2": 11.8, "RPBE": null, "ωB97M-V": 10.8}, "spread_in_decades": 1.0}]}]}, "notes": ["Where two minima follow each other on the path, the saddle between them wasn't located. They can differ in conformation or in bonding."], "states": {"about": "All of these are r²SCAN+rVV10's, unless a key names another method. An atom's number is its place in the cell, and a bonded neighbour is any atom within about 1.3 times the sum of the covalent radii, which at a saddle can be a mere contact. Energies count from the surface before the step, with any arriving gas far away. An imaginary wavenumber is from DFT's curvature along a direction that the optimiser's model gave, so its size is a lower limit. Stiff vibrations are the harmonic ones above 1300 cm⁻¹, of the atoms around the reacting bonds alone. A slab's gap and edges are those of the whole thin slab at its k-points, surface states and underside included, so they aren't the material's own. Where a molecule has no bound empty level, its LUMO is a state of its box. The dipole is the whole cell's, and is positive where its positive end is on top.", "in_order": [{"state": "the surface before the step", "is": "a minimum", "lengths_Å": {"F143–Zr25": 1.88}, "bonded_neighbours_Å": {"Zr25": "F143 1.88, F133 2.02, F110 2.03, F119 2.04, F124 2.05, F116 2.12", "F143": "Zr25 1.88"}, "bader_charges_e": {"Zr25": 2.88, "F143": -0.65}, "gap_eV": {"r²SCAN+rVV10": 5.56, "HSE06-D3(BJ)": 7.06}, "band_edges_from_the_vacuum_eV": {"r²SCAN+rVV10": {"highest_filled": -10.82, "lowest_empty": -5.26}, "HSE06-D3(BJ)": {"highest_filled": -11.98, "lowest_empty": -4.92}}, "dipole_e_Å": 0.01}, {"state": "the arriving gas", "is": "a molecule of C₂H₃OCl", "lengths_Å": {"C161–Cl163": 1.81}, "stiff_vibrations_per_cm": [1375, 1459, 1459, 1877, 3051, 3125, 3156], "bonded_neighbours_Å": {"C161": "O162 1.18, C164 1.49, Cl163 1.81", "Cl163": "C161 1.81"}, "bader_charges_e": {"C161": 1.24, "Cl163": -0.28}, "homo_lumo_gap_eV": {"r²SCAN+rVV10": 5.43, "HSE06-D3(BJ)": 6.7}}, {"state": "the adsorbed complex", "is": "a minimum off the path, the lowest that was found with the gas whole, which may lie at another site", "energy_eV": -1.31, "lengths_Å": {"C161–Cl163": 1.72, "O162–Zr25": 2.26, "C161–Zr25": 3.29}, "stiff_vibrations_per_cm": [1372, 1435, 1470, 1682, 3021, 3115, 3170], "bonded_neighbours_Å": {"Zr25": "F143 1.89, F133 2.07, F119 2.07, F110 2.08, F116 2.09, F124 2.09, O162 2.26", "C161": "O162 1.22, C164 1.48, Cl163 1.72", "O162": "C161 1.22, Zr25 2.26", "Cl163": "C161 1.72"}, "bader_charges_e": {"Zr25": 2.9, "C161": 1.14, "O162": -1.24, "Cl163": -0.11, "sum over the atoms from the gas": 0.1}, "gap_eV": {"r²SCAN+rVV10": 4.5, "HSE06-D3(BJ)": 5.65}, "dipole_e_Å": 0.65, "other_bonds_since_the_reactants": "Zr25–O162 formed"}, {"state": "the path's start", "is": "a minimum", "energy_eV": -0.67, "lengths_Å": {"Cl163–Zr25": 2.7, "C161–F143": 2.77, "C161–Cl163": 2.04, "F143–Zr25": 1.91}}, {"state": "saddle 1", "is": "a saddle", "energy_eV": -0.56, "lengths_Å": {"Cl163–Zr25": 2.51, "C161–F143": 2.34, "C161–Cl163": 2.58, "F143–Zr25": 1.96}, "angles_deg": {"C161–Cl163–Zr25": 92, "F143–Zr25–Cl163": 78, "Cl163–C161–F143": 71, "Zr25–F143–C161": 117}, "imaginary_wavenumber_per_cm": 79, "stiff_vibrations_per_cm": [1363, 1398, 1437, 2249, 3018, 3105, 3125], "bonded_neighbours_Å": {"Zr25": "F143 1.96, F119 2.06, F110 2.06, F133 2.09, F124 2.13, F116 2.15, Cl163 2.51", "F143": "Zr25 1.96", "C161": "O162 1.13, C164 1.43", "Cl163": "Zr25 2.51"}, "bader_charges_e": {"Zr25": 2.85, "F143": -0.71, "C161": 1.28, "Cl163": -0.59}, "gap_eV": {"r²SCAN+rVV10": 4.02, "HSE06-D3(BJ)": 5.05}, "dipole_e_Å": 0.96}, {"state": "intermediate 1", "is": "a minimum", "energy_eV": -0.65, "lengths_Å": {"Cl163–Zr25": 2.4, "C161–F143": 2.31, "C161–Cl163": 3.56, "F143–Zr25": 1.98}, "stiff_vibrations_per_cm": [1338, 1390, 1411, 2323, 2971, 3063, 3104], "bonded_neighbours_Å": {"Zr25": "F143 1.98, F110 2.07, F119 2.07, F133 2.12, F124 2.17, F116 2.17, Cl163 2.40", "F143": "Zr25 1.98", "C161": "O162 1.12, C164 1.41", "Cl163": "Zr25 2.40"}, "bader_charges_e": {"Zr25": 2.82, "F143": -0.72, "C161": 1.28, "Cl163": -0.63}, "gap_eV": {"r²SCAN+rVV10": 3.59, "HSE06-D3(BJ)": 4.63}, "dipole_e_Å": 0.89}, {"state": "saddle 2", "is": "a saddle", "energy_eV": -0.34, "lengths_Å": {"Cl163–Zr25": 2.34, "C161–F143": 1.44, "C161–Cl163": 3.2, "F143–Zr25": 3.13}, "angles_deg": {"C161–Cl163–Zr25": 93, "F143–Zr25–Cl163": 70, "Cl163–C161–F143": 77, "Zr25–F143–C161": 120}, "imaginary_wavenumber_per_cm": 54, "stiff_vibrations_per_cm": [1385, 1456, 1461, 1963, 3059, 3127, 3175], "bonded_neighbours_Å": {"Zr25": "F119 2.02, F133 2.03, F110 2.04, F124 2.08, F116 2.08, Cl163 2.34", "F143": "C161 1.44", "C161": "O162 1.17, F143 1.44, C164 1.47", "Cl163": "Zr25 2.34"}, "bader_charges_e": {"Zr25": 2.8, "F143": -0.66, "C161": 1.56, "Cl163": -0.56}, "gap_eV": {"r²SCAN+rVV10": 3.42, "HSE06-D3(BJ)": 4.69}, "dipole_e_Å": 0.22}, {"state": "intermediate 2", "is": "a minimum", "energy_eV": -0.44, "lengths_Å": {"Cl163–Zr25": 2.34, "C161–F143": 1.52, "C161–Cl163": 3.16, "F143–Zr25": 4.03}, "other_bonds_since_the_reactants": "Zr26–F143 formed"}, {"state": "the path's end", "is": "a minimum", "energy_eV": -0.43, "lengths_Å": {"Cl163–Zr25": 2.33, "C161–F143": 1.51, "C161–Cl163": 3.42, "F143–Zr25": 4.08}, "stiff_vibrations_per_cm": [1382, 1451, 1458, 2024, 3056, 3122, 3171], "bonded_neighbours_Å": {"Zr25": "F133 2.02, F119 2.03, F110 2.04, F124 2.06, F116 2.10, Cl163 2.33", "F143": "C161 1.51, Zr26 2.36", "C161": "O162 1.16, C164 1.47, F143 1.51", "Cl163": "Zr25 2.33"}, "bader_charges_e": {"Zr25": 2.79, "F143": -0.64, "C161": 1.5, "Cl163": -0.57}, "gap_eV": {"r²SCAN+rVV10": 4.13, "HSE06-D3(BJ)": 5.21}, "dipole_e_Å": 0.48, "other_bonds_since_the_reactants": "Zr26–F143 formed"}, {"state": "the surface after the step", "is": "a minimum", "lengths_Å": {"Cl163–Zr25": 2.32}, "bonded_neighbours_Å": {"Zr25": "F133 2.01, F110 2.03, F119 2.04, F124 2.05, F116 2.12, Cl163 2.32", "Cl163": "Zr25 2.32"}, "bader_charges_e": {"Zr25": 2.79, "Cl163": -0.56}, "gap_eV": {"r²SCAN+rVV10": 4.12, "HSE06-D3(BJ)": 5.15}, "band_edges_from_the_vacuum_eV": {"r²SCAN+rVV10": {"highest_filled": -9.34, "lowest_empty": -5.21}, "HSE06-D3(BJ)": {"highest_filled": -10.02, "lowest_empty": -4.87}}, "dipole_e_Å": 0.05}, {"state": "the leaving gas", "is": "a molecule of C₂H₃OF", "lengths_Å": {"C161–F143": 1.37}, "stiff_vibrations_per_cm": [1386, 1463, 1468, 1900, 3058, 3121, 3172], "bonded_neighbours_Å": {"F143": "C161 1.37", "C161": "O162 1.18, F143 1.37, C164 1.49"}, "bader_charges_e": {"F143": -0.66, "C161": 1.67}, "homo_lumo_gap_eV": {"r²SCAN+rVV10": 6.3, "HSE06-D3(BJ)": 7.74}}]}, "structures": {"about": "Positions in Å of the reacting groups and the atoms that hold them, with the vacuum along +z. The minima and saddles are r²SCAN+rVV10's. The slab is periodic in its plane, so two bonded atoms may be printed a cell apart.", "the path's start": "Zr25 15.15 11.80 17.96; Zr26 12.37 7.23 17.05; F110 17.07 11.08 18.14; F116 16.02 12.88 16.34; F119 13.27 11.79 17.12; F124 15.27 10.41 16.40; F133 14.48 13.72 18.27; F143 14.47 10.36 19.01; C161 15.43 10.92 21.55; O162 14.44 11.03 22.14; Cl163 15.92 12.56 20.43; C164 16.48 9.92 21.38; H165 16.35 9.15 22.13; H166 16.38 9.49 20.38; H167 17.47 10.38 21.43", "saddle 1": "Zr25 15.13 11.75 17.97; Zr26 12.38 7.25 17.05; F110 17.07 11.09 18.14; F116 16.04 12.91 16.40; F119 13.25 11.88 17.13; F124 15.29 10.50 16.25; F133 14.60 13.74 18.32; F143 14.38 10.03 18.54; C161 14.01 9.72 20.82; O162 12.95 10.09 20.94; Cl163 15.35 11.90 20.46; C164 15.11 8.81 20.93; H165 14.66 7.81 21.00; H166 15.76 8.88 20.07; H167 15.66 9.06 21.84", "saddle 2": "Zr25 15.17 11.83 17.93; Zr26 12.36 7.22 17.02; F110 17.09 11.15 18.11; F116 15.98 12.86 16.31; F119 13.23 11.64 17.40; F124 15.21 10.33 16.50; F133 14.61 13.76 18.24; F143 14.23 8.97 18.77; C161 13.84 8.72 20.14; O162 12.94 9.34 20.57; Cl163 15.12 11.65 20.26; C164 14.72 7.68 20.69; H165 14.53 6.74 20.16; H166 15.76 7.94 20.51; H167 14.51 7.55 21.75", "the path's end": "Zr25 15.19 11.86 17.90; Zr26 12.36 7.21 17.10; F110 17.12 11.24 18.15; F116 15.98 12.84 16.22; F119 13.27 11.77 17.25; F124 15.22 10.30 16.56; F133 14.83 13.79 18.37; F143 13.77 8.13 18.76; C161 13.38 8.03 20.22; O162 12.71 8.87 20.63; Cl163 14.76 11.15 20.08; C164 14.02 6.82 20.75; H165 13.59 5.94 20.25; H166 15.08 6.83 20.52; H167 13.84 6.76 21.82"}, "notes_on_the_results": {"doubts": ["The path's start lies 0.64 eV above the adsorbed complex. No path up to it was converged, so a higher saddle may lie there.", "Another proposed path, which might be lower, came to nothing in DFT. The path has a hump, at which no saddle was found."]}, "run_times": ["search for a molecule's low forms with the learned potential OrbMol-v2, 2 runs (7 atoms): 13 to 15 s each on 8 vCPUs (AMD EPYC).", "search for the step's paths with the learned potential PET-MAD and D3(BJ) (167 atoms): 8,102 s on 16 vCPUs (Intel Xeon).", "r²SCAN+rVV10 relaxation, with the learned potential PET-MAD choosing the steps, 12 runs (160 to 167 atoms): 44 to 237 s each on 16 vCPUs (AMD EPYC, Intel Xeon 6975P-C).", "r²SCAN+rVV10 single point, with a search for lower electronic states, 18 runs (160 to 167 atoms): 111 to 329 s each on 16 vCPUs (AMD EPYC, AMD EPYC 9755, Intel Xeon, Intel Xeon 6975P-C).", "r²SCAN+rVV10 relaxation of a molecule in the DFT code, with the learned potential PET-MAD choosing the steps, 3 runs (7 atoms): 18 to 27 s each on 8 vCPUs (AMD EPYC, Intel Xeon).", "r²SCAN+rVV10 single point of a molecule in the DFT code, with a search for lower electronic states, 5 runs (7 atoms): 40 to 62 s each on 8 vCPUs (AMD EPYC 9755, Intel Xeon).", "r²SCAN+rVV10 search for saddles and their ends in the DFT code, with the learned potential PET-MAD choosing the steps (167 atoms): 7,792 s on 16 vCPUs (AMD EPYC).", "rev-vdW-DF2 single point of a molecule in the DFT code, with a search for lower electronic states, 4 runs (7 atoms): 23 to 40 s each on 8 vCPUs (AMD EPYC, AMD EPYC 9755, Intel Xeon).", "RPBE single point of a molecule in the DFT code, with a search for lower electronic states, 4 runs (7 atoms): 14 to 24 s each on 8 vCPUs (AMD EPYC, AMD EPYC 9755, Intel Xeon).", "HSE06-D3(BJ) single point of a molecule in the DFT code, with a search for lower electronic states, 4 runs (7 atoms): 25 to 56 s each on 8 vCPUs (AMD EPYC, AMD EPYC 9755, Intel Xeon).", "ωB97M-V single point of a molecule in the DFT code, with a search for lower electronic states, 2 runs (7 atoms): 91 to 201 s each on 8 vCPUs (AMD EPYC 9755, Intel Xeon).", "rev-vdW-DF2 single point, with a search for lower electronic states, 4 runs (160 to 167 atoms): 52 to 75 s each on 16 vCPUs (AMD EPYC).", "RPBE single point, with a search for lower electronic states, 4 runs (160 to 167 atoms): 42 to 66 s each on 16 vCPUs (AMD EPYC).", "HSE06-D3(BJ) single point, with a search for lower electronic states, 3 runs (160 atoms): 20 to 23 s each on one H200.", "ωB97M-V single point, with a search for lower electronic states, 3 runs (160 atoms): 55 to 68 s each on one H200.", "rev-vdW-DF2 single points on 5 structures in the DFT code, with a search for lower electronic states (167 atoms): 637 s on 16 vCPUs (Intel Xeon 6975P-C).", "RPBE single points on 5 structures in the DFT code, with a search for lower electronic states (167 atoms): 332 s on 16 vCPUs (AMD EPYC).", "HSE06-D3(BJ) single points on 5 structures in the DFT code, with a search for lower electronic states (167 atoms): 129 s on one H100.", "ωB97M-V single points on 5 structures in the DFT code, with a search for lower electronic states (167 atoms): 392 s on one H100.", "r²SCAN+rVV10 force constants by finite differences in the DFT code, 7 runs (160 to 167 atoms): 465 to 2,405 s each on 16 vCPUs (AMD EPYC, Intel Xeon, Intel Xeon 6975P-C).", "r²SCAN+rVV10 force constants by finite differences in the DFT code, 2 runs (7 atoms): 199 to 231 s each on 8 vCPUs (Intel Xeon).", "HSE06-D3(BJ) single point, with a search for lower electronic states (167 atoms): 28 s on one H100.", "ωB97M-V single point, with a search for lower electronic states (167 atoms): 74 s on one H100.", "search for bound states with the learned potential PET-MAD and D3(BJ) (167 atoms): 462 s on 16 vCPUs (AMD EPYC).", "search for low forms with the learned potential PET-MAD and D3(BJ) (160 atoms): 1,865 s on 16 vCPUs (Intel Xeon).", "r²SCAN+rVV10 relaxation of a molecule in the DFT code, with the learned potential OrbMol-v2 choosing the steps, 2 runs (7 atoms): 31 to 32 s each on 16 vCPUs (AMD EPYC, Intel Xeon).", "a run of the DFT code that needed more memory, 2 runs (7 atoms): 45 to 50 s each on 8 vCPUs (AMD EPYC).", "ωB97M-V single point of a molecule in the DFT code, with a search for lower electronic states, 2 runs (7 atoms): 120 to 177 s each on 16 vCPUs (AMD EPYC 9755)."]}